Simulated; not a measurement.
{"material": "amorphous Mg₇₀Cu₂₈.₅Au₁.₅", "nominal_atomic_percent": {"Au": 1.5, "Cu": 28.5, "Mg": 70.0}, "how_its_cells_were_made": "The learned potential PET-MAD-S 1.6 cooled 6 melts of about 100 atoms (starting temperature 1200 to 1400 K) at 13 to 15 K/ps, with its pressure corrected to DFT's, to 45% of their starting temperature, and then to 300 K in a few ps. VASP, in r²SCAN at one k-point, without spin, then relaxed each glass's atoms and volume at 0 K. So fast a quench leaves more disorder than a real glass has, and the composition may really crystallise or unmix.", "cell": "Number 3 of 6. One cell's values scatter about the glass's.", "atoms_in_the_cell": {"Au": 1, "Cu": 29, "Mg": 71}, "structure": {"method": "A learned potential's quench, relaxed in r²SCAN by VASP.", "cubic_cell_side_angstrom": 12.312, "positions_angstrom": {"Au": [[12.0, 10.4, 6.46]], "Cu": [[6.18, 5.54, 0.98], [2.91, 5.6, 5.85], [0.29, 11.43, 11.84], [8.58, 10.0, 11.61], [6.15, 1.86, 7.18], [1.91, 2.83, 1.99], [3.35, 3.56, 4.08], [0.57, 2.28, 3.93], [5.28, 5.73, 10.97], [10.16, 5.48, 0.09], [10.77, 2.16, 5.4], [5.41, 3.5, 12.01], [8.45, 1.81, 6.41], [5.02, 10.0, 7.78], [12.3, 8.96, 0.78], [3.7, 11.86, 1.29], [8.86, 8.13, 3.6], [1.43, 8.49, 2.83], [7.76, 9.89, 1.61], [1.21, 9.31, 10.37], [7.32, 0.06, 5.08], [0.75, 4.53, 10.19], [10.33, 3.94, 7.02], [7.19, 6.12, 9.37], [0.09, 3.08, 8.34], [4.44, 7.32, 0.61], [2.02, 0.97, 0.32], [11.03, 9.62, 11.02], [1.77, 6.73, 1.16]], "Mg": [[2.71, 6.24, 10.98], [7.51, 1.44, 9.88], [12.22, 11.49, 9.15], [7.19, 11.64, 7.46], [4.98, 0.92, 11.57], [5.71, 4.87, 3.46], [11.7, 8.59, 8.48], [5.81, 2.08, 4.52], [2.71, 0.76, 3.68], [5.42, 10.09, 0.44], [9.58, 8.93, 6.14], [0.59, 0.81, 6.51], [10.47, 10.91, 1.22], [10.51, 6.11, 4.94], [7.2, 6.75, 5.37], [4.21, 8.76, 10.1], [9.85, 11.97, 6.25], [0.34, 4.37, 0.47], [3.53, 6.92, 3.41], [3.94, 9.79, 3.02], [10.39, 4.36, 9.92], [8.99, 1.37, 3.39], [4.6, 11.7, 5.72], [2.55, 9.07, 0.33], [7.06, 8.46, 8.15], [8.57, 5.65, 2.33], [3.62, 4.88, 1.26], [9.39, 7.49, 10.29], [9.21, 6.32, 7.63], [11.4, 9.21, 3.74], [12.3, 1.9, 10.87], [6.01, 11.91, 2.83], [4.1, 8.22, 6.03], [6.52, 10.75, 10.15], [12.17, 7.01, 11.23], [6.81, 7.78, 11.64], [9.38, 10.35, 8.98], [11.61, 6.71, 2.15], [1.8, 10.35, 4.87], [2.52, 4.47, 8.29], [2.76, 11.44, 10.87], [7.15, 3.0, 1.63], [8.37, 3.96, 4.99], [12.1, 5.73, 7.92], [10.24, 1.63, 8.4], [7.82, 3.83, 8.05], [0.96, 7.5, 5.48], [6.61, 9.65, 5.06], [4.84, 6.4, 8.36], [7.77, 4.69, 11.39], [2.36, 10.51, 7.85], [6.4, 7.8, 2.47], [2.84, 3.14, 11.37], [8.86, 10.78, 3.7], [10.06, 12.29, 11.03], [2.12, 7.52, 8.3], [0.67, 3.86, 5.9], [3.4, 2.18, 6.4], [12.0, 1.31, 1.45], [5.28, 4.42, 6.28], [4.66, 0.2, 8.62], [1.33, 5.07, 3.39], [9.7, 2.71, 0.17], [2.09, 1.45, 9.02], [4.37, 2.13, 1.79], [7.77, 0.07, 0.5], [1.22, 11.05, 1.94], [10.88, 3.73, 3.04], [5.19, 3.38, 9.36], [11.67, 12.25, 4.03], [9.57, 8.11, 0.85]]}}, "density": {"method": "The volume that VASP's r²SCAN gave after the learned potential's quench.", "known_error": "Against 31 measured amorphous metals it was 3% high on average, and its root-mean-square error in a change was 9%.", "g_per_cm3": 3.35}, "resistivity": {"method": "Calculated by the Kubo–Greenwood formula, in r²SCAN without spin, by our plane-wave PAW DFT code, at 500 eV on a shifted 3×3×3 mesh. The formula's delta function is broadened to a half-width of 0.1 eV at 1/e of its height. The conductivity is averaged over the axes. The structure is VASP's relaxed one, with no thermal motion, so the temperature enters only by the Fermi function. Spin–orbit coupling, localisation beyond the cell, and a real sample's impurities, voids and surfaces are left out.", "known_error": "It narrowly missed our bar on 93 measured amorphous metals with under 40% of Mn, Fe and Co. It was about 10% low on average, and the root-mean-square error of the logarithm was 26% (32% among films), against 53% for one constant. By a split made afterwards, the 71 that are based on transition metals give 21% against 28%, with 83% of clearly different pairs in the right order, where our bar is 85%. All ten that measure over 300 µΩ cm came out at 0.4 to 0.7 of that. Only one of the 93 held nitrogen, and none was a boride or phosphide of an early transition metal.", "cautions": ["Some of these results are doubtful; see the notes after them."], "at_300_k_microohm_cm": 82.4, "at_other_broadenings_microohm_cm": {"0.05 eV": 103.0, "0.2 eV": 69.1, "0.4 eV": 73.3}, "notes_on_the_results": {"cautions": ["In this cell, the program found no broadening at which the conductivity is level at 300 K.", "Halving or doubling the broadening changes it by over a fifth, so it isn't converged.", "Among the 16 checked alloys that were calculated at under 100 µΩ cm, one constant did nearly as well as this method (27% against 24%), and so good a conductor can need a larger cell."]}}, "density_of_states": {"method": "Our sums over the same levels, in r²SCAN without spin, by our plane-wave PAW DFT code, each broadened by exp(−x²/s²) with s = 0.15 eV, and counting both spins.", "known_error": "It wasn't checked against measurements. A measured Sommerfeld coefficient is larger than the bare one, by the electrons' coupling to vibrations and spins.", "at_the_fermi_level_per_ev_and_atom": 0.26}, "run_times": ["r²SCAN ground state and Kubo–Greenwood sums in our DFT code (101 atoms): 222 s on 16 vCPUs (AMD EPYC)."]}